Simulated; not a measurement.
{"formula": "Ta2Co3Rh3", "space_group": "Pmmm", "property": "Bader charges", "method": {"name": "r²SCAN, with Bader's analysis of the density", "program": "our DFT code", "known_error": "In our tests on over 100 crystals, our DFT code's and VASP's mean charges of an element differed by 0.01 e in the median, and by about 0.3 e at most, in perchlorates, where our DFT code's match a calculation with all the electrons."}, "notes": ["Sites are numbered by element in the order of the structure's list, and are given only where an element's atoms differ by 0.05 e or more.", "A Bader charge is not an oxidation state: in a salt it's usually smaller, and in an alloy it also counts how the atoms share the space.", "Our own script averages the atoms' charges, and gives any maximum of the density on a bond between two like atoms of a non-metal or metalloid to those atoms.", "Electrons between the atoms, as in an electride, count as an atom's unless the density has a maximum there.", "The values leave out spin–orbit coupling.", "The remaining notes are on the crystal's structure and ground state.", "r²SCAN puts the magnetic metals Cr, Fe and Co too low in energy beside many of their compounds, so one that has been made can seem unstable, most of all where that element is among its competing phases.", "r²SCAN can give a metal moments that are too large, or that the real one lacks, and can choose the wrong order."], "values": {"mean_charges_e": {"Ta": 1.43, "Co": -0.14, "Rh": -0.81}, "charges_of_unlike_sites_e": {"Co1": -0.25, "Co2": -0.19, "Co3": 0.01, "Rh1": -0.73, "Rh2": -0.84}, "mean_basin_volumes_Å3": {"Ta": 12.4, "Co": 11.6, "Rh": 15.9}}, "structure": {"cell": {"a": 3.708, "b": 3.769, "c": 7.68}, "sites": [["Ta", "2q", 0, 0, 0.2434], ["Co", "1b", 0.5, 0, 0], ["Co", "1e", 0, 0.5, 0], ["Co", "1g", 0, 0.5, 0.5], ["Rh", "1d", 0.5, 0, 0.5], ["Rh", "2t", 0.5, 0.5, 0.2421]], "relaxed_in": "r²SCAN", "starting_structure": "a calculated one from the Alexandria database"}, "ground_state": {"method": "r²SCAN", "program": "our DFT code", "energy_above_hull_meV_per_atom": 20, "magnetic_order": "ferromagnetic"}, "run_times": {"this_property": ["Our DFT code, r²SCAN single point with Bader charges (8 atoms, 800 k-points, spin-polarised): 53 s on 16 vCPUs (AMD EPYC)."]}}